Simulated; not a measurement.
{"formula": "V4O5F7", "space_group": "P1", "property": "magnetic ground state among collinear orders", "method": {"name": "r²SCAN+U (U = 1 eV on V)", "program": "dft", "known_error": "On oxides and halides with a U in our tests, it told rightly whether a magnet has a net moment or is an antiferromagnet in 158 of 184, missed measured ordered moments by 0.3 μB on average, and gave an order to 10 of 11 that really have none."}, "notes": ["The moments are spins alone, and a site's is that within a sphere whose radius is about 0.4 of its atom's shortest bond.", "A label such as V1 counts that element's sites, in the structure's order.", "In our tests on five chlorides and bromides, the gap in r²SCAN with a U was up to 1.5 eV too narrow. We have tested no fluoride, whose gap may be several eV too narrow.", "A U can give moments to a compound with one d electron that really has none, as it does the metal SrVO₃, and VO₂, whose ions really pair."], "caution": "Some of these results are doubtful; see the notes after them.", "structure": {"cell": {"a": 5.267, "b": 5.145, "c": 8.827, "alpha": 90.4, "beta": 106.15, "gamma": 118.83}, "sites": [["V", "1a", 0, 0, 0], ["V", "1a", -0.0049, 0.5227, 0.4942], ["V", "1a", 0.4493, 0.2273, 0.7436], ["V", "1a", 0.5204, 0.7647, 0.253], ["O", "1a", 0.2218, 0.9328, 0.6012], ["O", "1a", 0.2103, 0.5543, 0.3889], ["O", "1a", 0.2318, 0.0634, 0.8962], ["O", "1a", 0.7074, 0.9488, 0.1346], ["O", "1a", 0.7146, 0.6032, 0.3435], ["F", "1a", 0.2035, 0.4269, 0.0981], ["F", "1a", 0.2235, 0.9232, 0.1876], ["F", "1a", 0.2217, 0.4343, 0.684], ["F", "1a", 0.7257, 0.4729, 0.6373], ["F", "1a", 0.7094, 0.0847, 0.4292], ["F", "1a", 0.724, 0.0825, 0.84], ["F", "1a", 0.727, 0.5807, 0.9286]], "relaxed_in": "r²SCAN+U (U = 1 eV on V)", "starting_structure": "a calculated one from the Alexandria database"}, "values": {"magnetic_order": "antiferromagnetic", "kind_of_order_is_decided_in_this_method": true, "net_moment_μB_per_formula_unit": 0.0, "site_moments_μB": {"V1": [0.8, -0.8], "V2": [0.64, -0.64], "V3": [0.78, -0.78], "V4": [0.13, -0.13], "O1": [0.14, -0.14], "O2": [0.12, -0.12], "O3": [0.15, -0.15], "O5": [0.08, -0.08]}, "list_of_orders": [{"order": "the ground state's order (spins opposed in none of the V2–V3 pairs at 3.51 Å, all at 3.67 Å, half of the V1–V3 pairs at 3.81 Å, none of the V2–V3 pairs at 3.84 Å, all of the V1–V2 pairs at 5.02 Å and none at 5.07 Å)", "energy_meV_per_magnetic_atom": -2.7}, {"order": "spins opposed in none of the V2–V3 pairs at 3.51 Å, all at 3.67 Å, half of the V1–V3 pairs at 3.81 Å, none of the V2–V3 pairs at 3.84 Å, none of the V1–V2 pairs at 5.02 Å and none at 5.07 Å", "energy_meV_per_magnetic_atom": -2.6}, {"order": "spins opposed in none of the V2–V3 pairs at 3.51 Å, all at 3.67 Å, half of the V1–V3 pairs at 3.81 Å, all of the V2–V3 pairs at 3.84 Å, none of the V1–V2 pairs at 5.02 Å and none at 5.07 Å", "energy_meV_per_magnetic_atom": -1.4}, {"order": "parallel spins", "energy_meV_per_magnetic_atom": 0}, {"order": "spins opposed in all of the V2–V3 pairs at 3.51 Å, all at 3.67 Å, all of the V1–V3 pairs at 3.81 Å, all of the V2–V3 pairs at 3.84 Å, all of the V1–V2 pairs at 5.02 Å and none at 5.07 Å", "energy_meV_per_magnetic_atom": 33}]}, "ground_state": {"method": "r²SCAN+U", "program": "dft", "energy_above_hull_meV_per_atom": 10}, "notes_on_the_results": {"notes": ["By their coarse meshes of k-points, the list's energies can be several meV off.", "Spins are parallel out to 3.53 Å, and opposed in all of the V2–V3 pairs at 3.67 Å and in half of the V1–V3 pairs at 3.81 Å. The spins form alternating (1 −1 1) layers, 3.7 Å apart. The pairs that O or F bridges at over 140° are V–O–V at 3.51 Å (160°) and 3.53 Å (160°), all parallel; V–F–V at 3.67 Å (141°), all opposed; and V–F–V at 3.81 Å (149 to 161°), half opposed.", "This is the lowest state found from 33 collinear starts. The list's distances and energies, per magnetic atom, are from rougher runs with fewer k-points, on the structure relaxed from parallel spins. With the full k-points, and relaxed only where that promised a gain, this state lies 2.7 meV per magnetic atom below parallel spins. The list leaves out further states, from −0.8 up. The atoms that count as magnetic here are 3/4 of the V.", "The electrons with a U may settle in several states, and this is the lowest that a search found in this cell."]}}